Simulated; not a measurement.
{"formula": "MgRh2Se4", "space_group": "Fd-3m", "property": "effective masses", "method": {"name": "r²SCAN without spin–orbit coupling or phonons, as the bare bands' conductivity masses, averaged over each edge's carriers at 300 K", "program": "The DFT code and BoltzTraP2 26.3.1", "known_error": "We have no test on the edges of a gap that may lie between d levels, whose masses depend strongly on the functional."}, "notes": ["The distance to the next band is the least at one k-point, among the states within 0.1 eV of the edge.", "Coordinates of k are in the reciprocal axes of the conventional cell."], "caution": "Some of these results are doubtful; see the notes after them.", "values": {"electron_mass_mₑ": 0.39, "electron_density_of_states_mass_mₑ": 1.1, "effective_density_of_conduction_states_at_300_K_per_cm3": 3e+19, "conduction_bottom_at": "near k = (0.89, 0, 0)", "distance_to_the_next_conduction_band_eV": 0.0, "hole_mass_mₑ": 2.1, "hole_density_of_states_mass_mₑ": 10, "effective_density_of_valence_states_at_300_K_per_cm3": 8.1e+20, "valence_top_at": "near k = (0.59, 0.59, 0)", "distance_to_the_next_valence_band_eV": 0.0}, "structure": {"origin_choice": 2, "cell": {"a": 10.62}, "sites": [["Mg", "8a", 0.125, 0.125, 0.125], ["Rh", "16d", 0.5, 0.5, 0.5], ["Se", "32e", 0.2653, 0.2653, 0.2653]], "relaxed_in": "r²SCAN", "starting_structure": "a calculated one from the Alexandria database"}, "ground_state": {"method": "r²SCAN", "program": "dft", "energy_above_hull_meV_per_atom": 32, "magnetic_order": "none"}, "notes_on_the_results": {"notes": ["The gap of these bands, 0.90 eV, is well under HSE06's with spin–orbit coupling, 1.52, but HSE06 can overstate the gaps of such compounds, so either may be the nearer.", "The remaining notes are on the crystal's structure and ground state.", "At its size, the gap in r²SCAN is typically 20 to 40% too narrow, by our tests, and can be under half the real one."]}, "run_times": {"this_property": ["r²SCAN single point with band energies, 2 runs (14 atoms, 3×3×3 k-mesh): 5 s (bands at 2 k-points) and 12 s (bands at 16 k-points) on 4 vCPUs (AMD EPYC).", "r²SCAN single point with band energies, 5 runs (14 atoms, 3×3×3 k-mesh): from 9 s (bands at 95 k-points) to 29 s (bands at 320 k-points) on 16 vCPUs (AMD EPYC), summing to 99 s.", "BoltzTraP2, band interpolation and Boltzmann transport (14 atoms, 10 bands, 413 irreducible k-points): 11 s on 4 vCPUs (AMD EPYC).", "Together these used 28 vCPU-minutes."]}}